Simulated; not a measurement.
{"formula": "BaPt2Sn2", "space_group": "P2_1/m", "property": "electric field gradients and quadrupole couplings", "method": {"name": "r²SCAN", "program": "dft", "known_error": "These runs use's own PAW data, which differ from the ground state's."}, "notes": ["The gradients are for atoms at rest. Vzz is the tensor's principal value of largest size. A coupling is the size of eQVzz/h, for the isotope's tabulated quadrupole moment Q (Stone, IAEA, INDC(NDS)-0833, 2021). A site's number counts its element's sites in the structure's order.", "Spin–orbit coupling is left out, which can move the gradients at and beside Pt and Sn. In our tests it moved some heavy elements' by next to nothing, and Bi's in Bi₂Se₃ by over half."], "caution": "Some of these results are doubtful; see the notes after them.", "values": {"sites": {"Ba": {"Vzz_1e21_V_per_m2": 3.0, "asymmetry": 0.61, "isotope": "137Ba", "quadrupole_coupling_size_MHz": 17.1, "highest_NQR_line_MHz": 9.08}, "Pt1": {"Vzz_1e21_V_per_m2": -3.97, "asymmetry": 0.77, "Vzz_axis": "at 61° to its shortest bond (to Sn)"}, "Pt2": {"Vzz_1e21_V_per_m2": 25.5, "asymmetry": 0.36, "Vzz_axis": "at 68° to its shortest bond (to Sn)"}, "Sn1": {"Vzz_1e21_V_per_m2": 6.24, "asymmetry": 0.66}, "Sn2": {"Vzz_1e21_V_per_m2": -11.0, "asymmetry": 0.24}}}, "structure": {"cell": {"a": 4.856, "b": 4.75, "c": 10.528, "beta": 92.37}, "sites": [["Ba", "2e", 0.2362, 0.25, 0.2469], ["Pt", "2e", 0.266, 0.25, 0.6259], ["Pt", "2e", 0.8168, 0.25, 0.0048], ["Sn", "2e", 0.3024, 0.25, 0.8866], ["Sn", "2e", 0.7549, 0.25, 0.5009]], "relaxed_in": "r²SCAN", "starting_structure": "a calculated one from the Open Quantum Materials Database"}, "ground_state": {"method": "r²SCAN", "program": "dft", "energy_above_hull_meV_per_atom": 0, "magnetic_order": "none"}, "notes_on_the_results": {"notes": ["By Löwdin's projections in the DFT code, Pt1's d orbitals hold 9.08 electrons, and dxy + dx²−y² − (dxz + dyz)/2 − dz² is −0.06, with z along the axis of Vzz; Pt2's d orbitals hold 9.12 electrons, and dxy + dx²−y² − (dxz + dyz)/2 − dz² is −0.09, with z along the axis of Vzz. These counts move charge from anions to cations, so they compare only between sites with like neighbours, and to about 0.03 electron. A positive imbalance makes Vzz more positive, but uneven p orbitals, which aren't counted, often outweigh it.", "The gradient at Pt1 and Pt2 is what is left of large parts that cancel.", "At Ba, Sn1 and Sn2, a coarser mesh of k-points may change the gradient by up to a quarter, or by 0.04 × 10²¹ V/m² where it is small.", "We haven't compared a gradient at Pt1 and Pt2 with measurement, so the known error doesn't cover it."]}, "run_times": {"this_property": ["r²SCAN single point with electric field gradients (10 atoms, 1,690 k-points): 96 s on 16 vCPUs (Intel Xeon).", "r²SCAN single point with electric field gradients on a coarser k-mesh as a check (10 atoms, 756 k-points): 56 s on 4 vCPUs (Intel Xeon).", "r²SCAN single point (10 atoms, 360 k-points): 19 s on 16 vCPUs (AMD EPYC).", "Together these used 34 vCPU-minutes."]}}